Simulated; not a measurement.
{"formula": "Sc2CoSn2", "space_group": "Ibam", "property": "Bader charges", "method": {"name": "r²SCAN, with Bader's analysis of the density", "program": "our DFT code", "known_error": "In our tests on over 100 crystals, our DFT code's and VASP's mean charges of an element differed by 0.01 e in the median, and by about 0.3 e at most, in perchlorates, where our DFT code's match a calculation with all the electrons."}, "notes": ["A Bader charge is not an oxidation state: in a salt it's usually smaller, and in an alloy it also counts how the atoms share the space.", "Our own script averages the atoms' charges, and gives any maximum of the density on a bond between two like atoms of a non-metal or metalloid to those atoms.", "Electrons between the atoms, as in an electride, count as an atom's unless the density has a maximum there.", "The values leave out spin–orbit coupling.", "The remaining notes are on the crystal's structure and ground state.", "r²SCAN puts the magnetic metals Cr, Fe and Co too low in energy beside many of their compounds, so one that has been made can seem unstable, most of all where that element is among its competing phases.", "r²SCAN can give a metal moments that are too large, or that the real one lacks, and can choose the wrong order."], "caution": "The crystal's structure or ground state is in some doubt; see the notes after the results.", "values": {"mean_charges_e": {"Sc": 1.47, "Co": -0.94, "Sn": -1.0}, "mean_basin_volumes_Å3": {"Sc": 12.9, "Co": 16.9, "Sn": 31.6}}, "structure": {"cell": {"a": 5.957, "b": 12.012, "c": 5.924}, "sites": [["Sc", "8j", 0.2045, 0.1555, 0], ["Co", "4a", 0, 0, 0.25], ["Sn", "8j", 0.1983, 0.4063, 0]], "relaxed_in": "r²SCAN", "starting_structure": "a calculated one from the Alexandria database"}, "ground_state": {"method": "r²SCAN", "program": "our DFT code", "energy_above_hull_meV_per_atom": 90, "magnetic_order": "antiferromagnetic"}, "notes_on_the_results": {"notes": ["The remaining notes are on the crystal's structure and ground state.", "Another structure of this formula, one built by analogy with a form of Sc₂CoSi₂, in space group C2/m, lies 30 meV per atom below the crystal."]}, "run_times": {"this_property": ["Our DFT code, r²SCAN single point with Bader charges (20 atoms, 240 k-points, spin-polarised): 3.6 min on 16 vCPUs (Intel Xeon)."]}}